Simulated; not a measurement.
{"formula": "Ba4TeSe3", "space_group": "I4/mmm", "property": "band gap", "method": {"name": "HSE06, without phonons or spin–orbit coupling, but for the values that name the coupling", "program": "dft", "known_error": "In our tests on 150 semiconductors to which it gave 1 to 4 eV, HSE06 missed the measured gap by 0.3 eV on average, and was up to about 1 eV too narrow in ionic ones."}, "notes": ["The change that spin–orbit coupling makes to the gap is from HSE06 made self-consistent with it.", "In our tests on 16 gaps under 4 eV, HSE06 with the coupling was 0.2 eV narrower than measured on average, and it can be 1 eV narrower in an ionic crystal."], "structure": {"cell": {"a": 6.726, "c": 13.414}, "sites": [["Ba", "4c", 0, 0.5, 0], ["Ba", "4e", 0, 0, 0.2583], ["Te", "2a", 0, 0, 0], ["Se", "2b", 0, 0, 0.5], ["Se", "4d", 0, 0.5, 0.25]], "relaxed_in": "r²SCAN+rVV10", "starting_structure": "a calculated one from the Alexandria database"}, "values": {"band_gap_eV": 2.61, "gap_type": "direct", "valence_top_at": "Γ", "conduction_bottom_at": "Γ", "least_direct_gap_eV": 2.61, "band_gap_with_spin_orbit_eV": 2.4, "least_direct_gap_with_spin_orbit_eV": 2.4}, "ground_state": {"method": "r²SCAN+rVV10", "program": "dft", "energy_above_hull_meV_per_atom": 23, "band_gap_eV": 2.15, "band_gap_with_spin_orbit_eV": 1.96, "magnetic_order": "none"}, "run_times": {"this_property": ["HSE06 single point with band energies (8 atoms, 32 k-points, bands at 1 k-point): 13 s on 16 vCPUs (Intel Xeon).", "HSE06 single point (8 atoms, 16 k-points): 11 s on 16 vCPUs (Intel Xeon).", "HSE06+SOC single point (8 atoms, 16 k-points): 62 s on 16 vCPUs (Intel Xeon).", "Together these used 23 vCPU-minutes."]}}